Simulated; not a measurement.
{"film": "hydrogenated amorphous silicon carbide (SiC:H) with 42% H", "guest": "Mn", "charge": "+1", "method": "Plane-wave PAW DFT in our DFT code, at Γ, in fixed periodic cells with one added atom of the guest. Many starts were proposed by a learned potential, and r²SCAN found every structure here, with a cutoff of 330 eV, coarse grids and a held total spin. Energies are single points at those structures, with a free spin and the program's search for lower electronic states, in r²SCAN, r²SCAN+rVV10 and PBEsol at 570 eV, and in HSE06 and DD-PBE0 at 510 eV. (The cutoffs are smooth, and the program's warnings quote their upper ends, 10% higher.) Another method may prefer another site, spin or path than r²SCAN's. DD-PBE0 is PBE0 with 1/ε∞ of exact exchange, here 0.24. A full shell with a wide gap was tested for a magnetic state only in r²SCAN. There is no spin–orbit coupling, and no thermal or zero-point term. A cell's highest filled and lowest empty Kohn–Sham levels are given where they lie at the guest, shifted for its images, which can put them outside the gap.", "cells": "The film is modelled by 5 periodic cells, with no surface, which were chosen from 12 for a low energy and a wide gap. Each was built from chosen groups, with no dangling bond, by Wooten, Winer and Weaire's bond switching on our own rough springs, at a chosen 1.95 g/cm³, so its chemistry is assumed, and a deposited film has more defects. The learned potential PET-MAD-S 1.6 then relaxed each, with or without a brief anneal, and kept whichever of 70 or more local disturbances lowered it, and r²SCAN+rVV10 relaxed it to zero stress. This record uses 3 of them.", "check_against_measurements": "This film and charge haven't been checked. In the method's main check, which it missed, singly charged ions' barriers in SiO₂ and As₂Se₃ were about a quarter too low. Six looser comparisons were from 56% too low to 31% too high, and four disputed or doubtful measurements were missed by factors of 2 to 9.", "known_errors": "Cells' barriers scatter by a median 21% of their mean. A missed chain leaves a barrier too high, and a missed site too low. Searched twice as hard from another seed, 11 barriers under 2.8 eV moved by a mean of 7% (37% at worst). Higher ones are usually too high: 11 moved by a mean of 12% (39% at worst), mostly downwards. The RPA, at r²SCAN's structures, differed from 113 full shells' barriers by a mean of 4%, and VASP's r²SCAN from 14 barriers by 1%. In cells four times as large, 9 barriers at charge +1 moved by a mean of 1.4%, and 3 other saddles weren't found again. Real films have rarer and deeper traps, and other defects, than a few small cells do.", "film_alone": {"atoms_in_a_cell": {"Si": 40, "C": 44, "H": 60}, "density_g_per_cm3": 1.98, "r²SCAN_permittivity_at_Γ_as_a_median_of_three_cells": {"static": 5.76, "optical": 4.25}, "gap_at_Γ_eV": {"r²SCAN": 3.09, "r²SCAN+rVV10": 3.06, "PBEsol": 2.67, "HSE06": 3.7, "DD-PBE0": 4.37}}, "definitions": "A cell's barrier is the highest top on the lowest chain of hops found that takes the guest from its lowest site to a site at least 10 Å away, and counts from the lowest site. The search, in r²SCAN, pulled the guest from the low sites in many directions, ran elastic bands between some of them, converged the saddles that mattered, and relaxed to both sides of each. The other methods were run only at the first site and r²SCAN's one or two highest tops, so they can miss their own highest. It's that atom's own barrier, with no field and no other defect. The charge is the whole cell's, and the barrier has no correction for its images. The film's strain energy is that of its atoms as they stand, with the guest taken away, over the untouched film. Its lasting change compares the last site with the first, each emptied and relaxed. Two of the film's atoms count as bonded up to 0.33 Å over their covalent radii's sum, unless both are Si, Ge, B or P and they share two or more N, O or C neighbours. A bond is listed as broken or made only if their distance also changes by over 0.5 Å, and a metal's contacts with metals, Si or Ge aren't listed.", "this_charge's_mean_energy_over_the_stablest_at_mid-gap_eV": {"r²SCAN": 0.69, "HSE06": 0.72}, "mean_barrier_eV": {"r²SCAN": 1.35, "r²SCAN+rVV10": 1.35, "PBEsol": 1.34, "HSE06": 1.23, "DD-PBE0": 1.24}, "methods_spread_percent_of_r²SCAN's": 9, "methods_agree_on_the_cells'_order": false, "rates": {"about": "log₁₀ of the rate a second of such a move, from each method's mean barrier, with an assumed prefactor of 10¹³ a second, no field, and the film and the charge unchanged. An error of 0.2 eV is 1.5 powers of ten at 400 °C.", "100 °C": {"r²SCAN": -5.2, "r²SCAN+rVV10": -5.2, "PBEsol": -5.1, "HSE06": -3.6, "DD-PBE0": -3.7, "r²SCAN's_slowest_and_fastest_cells": [-8.6, -3.2]}, "400 °C": {"r²SCAN": 2.9, "r²SCAN+rVV10": 2.9, "PBEsol": 3.0, "HSE06": 3.8, "DD-PBE0": 3.7, "r²SCAN's_slowest_and_fastest_cells": [1.0, 4.0]}}, "by_cell": {"cell 1": {"search": "258 pulls and 22 bands met 77 sites and 26 converged saddles, in 11,460 force calls, of which the last 3,967 gained little or nothing.", "barrier_eV": {"r²SCAN": 1.2, "r²SCAN+rVV10": 1.2, "PBEsol": 1.27, "HSE06": 1.02, "DD-PBE0": 1.03}, "r²SCAN": {"lowest_site": {"film's_bonds_changed": "none", "neighbours_Å": "H 1.62, H 1.89, H 2.06, C 2.27, Si 2.47", "cell's_moment_μB": 4.0, "guest's_Hirshfeld_moment_μB": 3.65, "lowest_empty_level": {"over_the_film's_valence_edge_eV": 1.28, "share_on_the_guest": 0.57}, "film's_strain_energy_eV": 1.75, "atoms_within_3.6_Å_of_the_guest_xyz": "H 0.81 0.90 1.07; H 1.31 -1.14 -0.75; H -0.13 -2.05 0.22; C -2.05 0.75 -0.61; H -1.91 1.23 0.37; Si 0.55 2.36 -0.16; Si 0.86 -0.69 -2.17; Si -0.81 1.25 -1.97; H 2.80 -0.26 0.52; Si -2.92 -0.95 -0.47; C -0.44 -3.10 0.33; H -1.23 2.60 1.61; C -0.27 3.12 1.46; C -0.25 3.01 -1.84; H 0.35 2.74 2.29; C -2.82 -1.84 1.25"}, "highest_top": {"distance_from_the_lowest_site_Å": 3.0, "film's_bonds_changed_since_then": "none", "neighbours_Å": "H 2.00, H 2.01, C 2.08, H 2.09, Si 2.56", "cell's_moment_μB": 4.0, "guest's_Hirshfeld_moment_μB": 3.71, "highest_filled_level": {"over_the_film's_valence_edge_eV": 0.74, "share_on_the_guest": 0.67}, "lowest_empty_level": {"over_the_film's_valence_edge_eV": 1.78, "share_on_the_guest": 0.47}, "film's_strain_energy_eV": 0.49, "atoms_within_3.6_Å_of_the_guest_xyz": "H -0.74 1.47 1.14; H 0.16 0.26 -1.99; C -0.43 -1.10 1.71; H 0.45 1.84 -0.89; Si -0.23 0.69 2.36; H 1.91 1.69 0.13; Si -1.66 -1.89 0.46; C 1.51 2.16 -0.77; H -2.82 0.30 -0.07; C -0.28 -0.20 -2.89; H 2.38 0.02 -2.03; C -3.10 -0.75 0.08; C -1.06 -2.84 -1.00; H 2.18 0.93 2.26; H -2.32 1.41 -2.03; H -0.74 2.46 -2.31; Si -1.10 -1.89 -2.71; Si 0.74 -2.33 2.52; C 1.44 1.08 3.04"}, "hops": [{"top_eV": 1.2, "neighbours_at_the_top_Å": "H 2.00, H 2.01, C 2.08, H 2.09, Si 2.56", "next_site_eV": 0.95, "neighbours_there_Å": "H 1.73, H 2.03, H 2.21, C 2.39, Si 2.42", "guest_moves_Å": 3.9, "film's_largest_move_Å": 0.9, "lesser_sites_passed": 1}, {"top_eV": 1.14, "neighbours_at_the_top_Å": "H 1.64, H 1.91, C 2.39, Si 2.57", "next_site_eV": 0.82, "neighbours_there_Å": "H 1.58, H 1.73, H 2.08, Si 2.48, Si 2.85", "guest_moves_Å": 2.2, "film's_largest_move_Å": 1.3, "lesser_sites_passed": 2}, {"top_eV": 1.08, "top_is": "a site with next to no barrier beside it", "neighbours_at_the_top_Å": "H 1.71, H 1.72, H 2.01, H 2.15, C 2.37", "next_site_eV": 0.8, "neighbours_there_Å": "H 1.62, H 1.97, H 2.12, H 2.15, Si 2.67", "guest_moves_Å": 1.5, "film's_largest_move_Å": 1.3, "lesser_sites_passed": 1}, {"top_eV": 1.18, "neighbours_at_the_top_Å": "H 1.77, H 1.87, H 1.93, H 2.21, C 2.29", "next_site_eV": 0.38, "neighbours_there_Å": "H 1.88, C 2.04, H 2.06, H 2.17, Si 2.31, C 2.43", "guest_moves_Å": 3.6, "film's_largest_move_Å": 0.8, "lesser_sites_passed": 1}, {"top_eV": 0.61, "neighbours_at_the_top_Å": "H 1.73, C 1.94, Si 2.33", "next_site_eV": 0.43, "neighbours_there_Å": "H 1.79, C 1.96, H 2.02, H 2.17, Si 2.33", "guest_moves_Å": 2.0, "film's_largest_move_Å": 0.6}, {"top_eV": 1.06, "neighbours_at_the_top_Å": "C 1.93, H 1.98, H 2.07, Si 2.23, Si 2.73", "next_site_eV": 1.0, "neighbours_there_Å": "C 1.94, H 1.99, H 2.13, H 2.15, Si 2.25, Si 2.55", "guest_moves_Å": 1.6, "film's_largest_move_Å": 1.5}], "film's_bonds_changed_at_the_end": {"broken": {"Si–C": 1}}, "lasting_change_in_the_film_eV": 0.0}}, "cell 2": {"search": "204 pulls and 14 bands met 64 sites and 23 converged saddles, in 8,103 force calls, of which the last 3,954 gained little or nothing.", "barrier_eV": {"r²SCAN": 1.25, "r²SCAN+rVV10": 1.25, "PBEsol": 1.15, "HSE06": 1.13, "DD-PBE0": 1.14}, "r²SCAN": {"lowest_site": {"film's_bonds_changed": {"broken": {"Si–C": 1}, "made": {"Si–H": 1}}, "neighbours_Å": "H 1.64, H 1.92, C 2.06, H 2.10, H 2.24, Si 2.30", "cell's_moment_μB": 4.0, "guest's_Hirshfeld_moment_μB": 3.64, "highest_filled_level": {"over_the_film's_valence_edge_eV": -0.31, "share_on_the_guest": 0.23}, "lowest_empty_level": {"over_the_film's_valence_edge_eV": 1.31, "share_on_the_guest": 0.58}, "film's_strain_energy_eV": 2.64, "atoms_within_3.6_Å_of_the_guest_xyz": "H -0.06 1.04 1.27; H -1.27 1.22 -0.76; C 0.85 0.15 -1.87; H -1.01 -1.05 1.51; H 0.57 -2.06 -0.68; Si 1.87 0.94 0.95; Si -0.35 1.61 -1.97; C 0.79 -2.59 0.27; Si -0.76 -2.55 1.39; H -0.29 -0.17 3.00; H -1.39 -2.31 -1.72; H 1.50 1.43 2.54; Si 0.29 -1.12 -3.10; H -3.07 1.07 0.94; C 2.94 -0.43 1.67; Si 2.68 -2.04 0.60; H 0.58 -1.69 3.06; Si 2.58 0.58 -2.43; H -0.38 3.29 1.41"}, "highest_top": {"distance_from_the_lowest_site_Å": 4.7, "film's_bonds_changed_since_then": {"broken": {"Si–H": 1}, "made": {"Si–C": 1}}, "neighbours_Å": "H 1.66, H 1.85, H 1.92, H 2.01", "cell's_moment_μB": 4.0, "guest's_Hirshfeld_moment_μB": 3.68, "highest_filled_level": {"over_the_film's_valence_edge_eV": 0.1, "share_on_the_guest": 0.47}, "lowest_empty_level": {"over_the_film's_valence_edge_eV": 1.52, "share_on_the_guest": 0.58}, "film's_strain_energy_eV": 1.18, "atoms_within_3.6_Å_of_the_guest_xyz": "H -0.32 -1.57 0.40; H 1.15 0.63 1.32; H 0.28 0.83 -1.71; H 1.35 -0.36 -1.45; Si -1.47 -0.90 1.50; C 0.70 1.78 -1.30; H -0.10 2.28 -0.74; H -2.31 0.54 -0.65; C 2.05 -1.18 -1.45; H 2.19 -1.33 1.24; Si 0.55 0.77 2.72; H -1.28 -2.46 -0.90; H 1.50 -2.11 -1.54; C -0.38 -0.79 2.97; Si -2.13 1.65 1.59; Si 2.41 2.10 -0.35; Si 3.12 -1.08 0.11; H 0.31 -1.63 2.97; C -3.34 0.20 -0.78; C -0.54 2.28 2.55"}, "hops": [{"top_eV": 1.03, "neighbours_at_the_top_Å": "H 1.60, H 1.82, H 2.09, H 2.22", "next_site_eV": 0.81, "neighbours_there_Å": "H 1.60, H 1.83, H 1.89, H 2.15", "guest_moves_Å": 2.9, "film's_largest_move_Å": 0.9, "lesser_sites_passed": 1}, {"top_eV": 0.99, "top_is": "the highest point of a pull or a band, as no saddle converged", "neighbours_at_the_top_Å": "H 1.65, H 1.77, H 1.82, H 2.20, C 2.65", "next_site_eV": 0.82, "neighbours_there_Å": "H 1.61, H 1.80, H 1.90, H 2.12, H 2.21", "guest_moves_Å": 0.9, "film's_largest_move_Å": 1.3}, {"top_eV": 1.25, "neighbours_at_the_top_Å": "H 1.66, H 1.85, H 1.92, H 2.01", "next_site_eV": 0.63, "neighbours_there_Å": "H 1.90, H 1.90, H 2.00, H 2.00, H 2.07, Si 2.37", "guest_moves_Å": 1.8, "film's_largest_move_Å": 0.8}, {"top_eV": 1.22, "neighbours_at_the_top_Å": "H 1.86, H 1.92, C 2.07, H 2.27, Si 2.28", "next_site_eV": 0.5, "neighbours_there_Å": "H 1.71, H 1.80, H 1.86, H 2.18, C 2.24", "guest_moves_Å": 4.2, "film's_largest_move_Å": 0.5, "lesser_sites_passed": 1}, {"top_eV": 1.14, "neighbours_at_the_top_Å": "H 1.79, H 1.83, H 2.07, C 2.36", "next_site_eV": 0.75, "neighbours_there_Å": "H 1.91, C 2.03, H 2.07, Si 2.34, C 2.44", "guest_moves_Å": 1.2, "film's_largest_move_Å": 1.2}], "film's_bonds_changed_at_the_end": {"broken": {"Si–C": 1, "Si–H": 1}, "made": {"Si–C": 1}}, "lasting_change_in_the_film_eV": 0.0}}, "cell 3": {"search": "210 pulls and 19 bands met 76 sites and 33 converged saddles, in 10,806 force calls, of which the last 3,966 gained little or nothing.", "barrier_eV": {"r²SCAN": 1.6, "r²SCAN+rVV10": 1.61, "PBEsol": 1.61, "HSE06": 1.54, "DD-PBE0": 1.54}, "r²SCAN": {"lowest_site": {"film's_bonds_changed": {"broken": {"Si–C": 2}}, "neighbours_Å": "C 1.98, C 2.07, C 2.24, Si 2.27, C 2.38, Si 2.55, Si 2.63", "cell's_moment_μB": 4.0, "guest's_Hirshfeld_moment_μB": 3.52, "lowest_empty_level": {"over_the_film's_valence_edge_eV": 1.06, "share_on_the_guest": 0.63}, "film's_strain_energy_eV": 2.59, "atoms_within_3.6_Å_of_the_guest_xyz": "C -0.46 -1.92 -0.22; C 1.32 1.17 1.08; C -1.65 0.19 1.50; Si 2.05 0.10 -0.99; C -1.74 0.27 -1.61; H -1.02 0.95 -2.10; Si -0.18 1.13 2.27; Si -2.35 1.20 -0.02; Si -1.10 -1.53 -1.89; Si -1.61 -1.76 1.19; Si 2.09 -0.26 2.19; H 0.48 2.63 -1.48; Si 1.00 -2.90 0.18; C 2.12 -2.09 1.54; H -0.85 3.23 -0.27; H -2.59 0.36 -2.29; C 0.27 -1.46 -3.16; C -1.90 2.98 -0.40; C 0.75 -0.01 3.50; C 2.27 0.96 -2.59"}, "highest_top": {"distance_from_the_lowest_site_Å": 1.8, "film's_bonds_changed_since_then": {"made": {"Si–C": 1}}, "neighbours_Å": "C 1.99, C 2.09, Si 2.15, H 2.18, C 2.30, Si 2.33, Si 2.46", "cell's_moment_μB": 4.0, "guest's_Hirshfeld_moment_μB": 3.53, "lowest_empty_level": {"over_the_film's_valence_edge_eV": 1.09, "share_on_the_guest": 0.68}, "film's_strain_energy_eV": 2.88, "atoms_within_3.6_Å_of_the_guest_xyz": "C -1.00 -1.22 1.22; C -0.72 -0.87 -1.77; Si 1.50 1.03 1.14; H -1.69 1.31 -0.43; C 1.48 1.57 -0.80; Si -2.04 -1.10 -0.31; Si 0.47 0.71 -2.31; H -0.12 -1.77 -1.87; C -2.57 0.72 -0.07; H 1.37 -2.32 0.54; Si 0.46 -2.19 1.73; H -1.34 -0.82 -2.66; C 0.84 1.87 2.65; H -0.11 3.50 0.18; C 3.20 0.52 1.39; H -3.28 1.00 -0.85; H 2.34 -0.86 -2.51; Si -2.09 -0.99 2.69"}, "hops": [{"top_eV": 1.6, "neighbours_at_the_top_Å": "C 1.99, C 2.09, Si 2.15, H 2.18, C 2.30, Si 2.33, Si 2.46", "next_site_eV": 0.91, "neighbours_there_Å": "H 1.84, C 2.04, C 2.11, H 2.13, Si 2.28", "guest_moves_Å": 2.7, "film's_largest_move_Å": 0.9}, {"top_eV": 1.46, "neighbours_at_the_top_Å": "H 1.68, H 1.99, H 2.06, Si 2.48, C 2.55, C 2.55", "next_site_eV": 0.68, "neighbours_there_Å": "H 1.61, H 1.75, H 1.86, H 2.10, H 2.11, H 2.15", "guest_moves_Å": 2.5, "film's_largest_move_Å": 0.9, "lesser_sites_passed": 1}, {"top_eV": 1.45, "neighbours_at_the_top_Å": "H 1.64, H 1.78, H 1.91, Si 2.62", "next_site_eV": 0.94, "neighbours_there_Å": "H 1.89, C 2.00, H 2.09, H 2.10, Si 2.42", "guest_moves_Å": 1.7, "film's_largest_move_Å": 1.8, "lesser_sites_passed": 1}, {"top_eV": 1.58, "neighbours_at_the_top_Å": "H 1.74, H 1.96, H 2.03, Si 2.47", "next_site_eV": 0.89, "neighbours_there_Å": "H 1.65, H 1.81, H 1.81, H 1.96", "guest_moves_Å": 3.1, "film's_largest_move_Å": 1.9}, {"top_eV": 1.55, "neighbours_at_the_top_Å": "H 1.69, H 1.85, H 2.18, H 2.20", "next_site_eV": 0.72, "neighbours_there_Å": "H 1.62, H 1.93, C 2.28", "guest_moves_Å": 5.1, "film's_largest_move_Å": 1.4, "lesser_sites_passed": 2}, {"top_eV": 1.3, "neighbours_at_the_top_Å": "H 1.66, H 2.11, H 2.13, C 2.37, C 2.53, Si 2.61", "next_site_eV": 1.25, "neighbours_there_Å": "H 1.69, H 1.85, H 2.14, C 2.42, Si 2.55, C 2.62", "guest_moves_Å": 4.3, "film's_largest_move_Å": 1.4, "lesser_sites_passed": 3}], "film's_bonds_changed_at_the_end": {"made": {"Si–C": 2}}, "lasting_change_in_the_film_eV": 0.0}}}, "run_times": ["further relaxations at one charge, in r²SCAN at the searches' cutoff, in our DFT code, 3 runs (145 atoms): 144 to 169 s each on one H100.", "a stretch of the search for hops, in r²SCAN at the searches' cutoff, in our DFT code, 3 runs (145 atoms): 1,607 to 2,547 s each on one H100.", "single points in r²SCAN, with the search for lower states, in our DFT code, 9 runs (144 to 145 atoms): 121 to 807 s each on 8 vCPUs (AMD EPYC 9755).", "single points in r²SCAN, then r²SCAN+rVV10, then PBEsol, with the search for lower states, in our DFT code, 9 runs (145 atoms): 160 to 296 s each on 8 vCPUs (AMD EPYC 9755).", "single points in HSE06, then DD-PBE0, with the search for lower states, in our DFT code, 9 runs (145 atoms): 25 to 48 s each on one H100.", "relaxations of the film with the guest taken out, in r²SCAN at the searches' cutoff, in our DFT code, 3 runs (144 atoms): 179 to 307 s each on 4 vCPUs (AMD EPYC 9755).", "bands that could complete a lower chain, in r²SCAN at the searches' cutoff, in our DFT code (145 atoms): 76 s on one H100."]}